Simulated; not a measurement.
{"formula": "Ag2GeTe3", "space_group": "Cmc2_1", "property": "dielectric response", "method": {"name": "r²SCAN perturbation theory for the field, and r²SCAN+rVV10 finite displacements for the vibrations, at 0 K", "program": "dft", "known_error": "In our tests against measurements, in r²SCAN, electronic permittivities over 5, in transition metals' compounds, were typically 16% too high (12 crystals), and static ones under 20 in those compounds were 13% off (10, mostly measured at room temperature)."}, "notes": ["In our tests on crystals that have gaps under 1.5 eV and no Pb or Bi, the electronic permittivity was up to 40% off.", "The indices and the reflectance, at normal incidence, hold well below the gap and above the vibrations, and the polarisability is by Clausius and Mossotti's relation. A single permittivity is a mean over directions, and the single index and the reflectance follow from the mean electronic permittivity. The principal indices are listed lowest first, and the birefringence is their spread.", "Tensors have x along a and y in the plane of a and b, and a Born tensor is that of the atom at its site's listed position, with a row for each direction of the field. An element's sites are numbered in the structure's order.", "The listed frequencies are harmonic, at Γ and transverse, with each degenerate set given once. Stability away from Γ wasn't calculated.", "The static permittivity is for a cell that keeps its shape, so it leaves out any part from a piezoelectric strain.", "The remaining notes are on the crystal's structure and ground state.", "The ground state's two gaps alone don't show whether spin–orbit coupling has inverted the bands.", "r²SCAN+rVV10 puts Cu's and Ag's filled d levels too high, so such a compound's gap is typically 0.6 to 1.1 eV too narrow, and can close.", "With spin–orbit coupling a gap in r²SCAN+rVV10 is usually too narrow, unless the bands are inverted, so it needn't be nearer the real one than the gap without."], "caution": "Some of these results are doubtful; see the notes after them.", "structure": {"cell": {"a": 13.237, "b": 7.665, "c": 7.277}, "sites": [["Ag", "8b", 0.1619, 0.1603, 0], ["Ge", "4a", 0, 0.3379, 0.4751], ["Te", "4a", 0, 0.3388, 0.8473], ["Te", "8b", 0.1621, 0.1807, 0.3775]], "relaxed_in": "r²SCAN+rVV10", "starting_structure": "a calculated one from the Alexandria database"}, "values": {"static_permittivity": 15.6, "electronic_permittivity": 13.6, "ionic_permittivity": 1.97, "refractive_index": 3.69, "principal_refractive_indices": [3.523, 3.605, 3.922], "birefringence": 0.399, "reflectance_below_the_gap": 0.329, "electronic_polarisability_Å3_per_formula_unit": 35.6, "static_permittivity_tensor": [[13.7, 0, 0], [0, 14.8, 0], [0, 0, 18.2]], "electronic_permittivity_tensor": [[12.4, 0, 0], [0, 13.0, 0], [0, 0, 15.4]], "born_charges_e": [{"site": "Ag", "mean": 1.06, "tensor": [[1.03, -0.05, -0.06], [0.32, 1.04, -0.02], [-0.27, 0.19, 1.12]]}, {"site": "Ge", "mean": 2.64, "tensor": [[2.34, 0, 0], [0, 2.45, 0.85], [0, -0.47, 3.12]]}, {"site": "Te1", "mean": -1.68, "tensor": [[-0.77, 0, 0], [0, -1.93, -1.24], [0, -1.28, -2.34]]}, {"site": "Te2", "mean": -1.54, "tensor": [[-1.82, 0.15, 0.23], [0.33, -1.3, -0.29], [0.09, 0, -1.51]]}], "infrared_active_frequencies_cm-1": [24, 29, 45, 46, 46, 57, 67, 93, 98, 105, 112, 113, 129, 130, 134, 138, 139, 142, 142, 144, 182, 190, 214, 215, 235], "permittivity_that_each_adds": [0.1, 0.0, 0.0, 0.05, 0.04, 0.03, 0.01, 0.06, 0.05, 0.0, 0.01, 0.05, 0.01, 0.08, 0.11, 0.17, 0.25, 0.0, 0.0, 0.0, 0.47, 0.05, 0.01, 0.23, 0.19], "other_optical_frequencies_cm-1": [19, 28, 53, 97, 113, 131, 141, 237], "highest_polar_longitudinal_frequency_cm-1": 240}, "ground_state": {"method": "r²SCAN+rVV10", "program": "dft", "energy_above_hull_meV_per_atom": 19, "magnetic_order": "none"}, "notes_on_the_results": {"notes": ["The least direct gap is only 0.35 eV in r²SCAN+rVV10, whose gaps are usually too narrow, so the electronic permittivity and the figures that grow with it may be too large. In our tests r²SCAN's ε∞ was 7% above measurement in GaAs, but 29% in Cu₂O, whose band edge has d states.", "Of the 1.97 that the ions add to the mean permittivity, 0.47 comes from the vibration at 182 cm⁻¹ (kinetic energy 62% Ge and 38% Te), 0.25 from that at 139 cm⁻¹ (65% Te and 32% Ag) and 0.23 from that at 215 cm⁻¹ (72% Ge and 28% Te). The lowest vibration that adds 0.1 or more is at 134 cm⁻¹ (63% Te and 35% Ag), and adds 0.11. The polar vibrations' mean frequency, weighted by what each adds and taken over inverse squares, is 120 cm⁻¹. That leaves out those under 29 cm⁻¹, which together add only 0.10.", "The lowest optical vibration's kinetic energy is 50% Ag and 46% Te, and the highest one's 72% Ge and 28% Te.", "The lowest frequency is too near zero to tell whether the crystal would distort, since for such a vibration a real one under 20 cm⁻¹ can't be told from an imaginary one.", "Spin–orbit coupling more than halves the gap in r²SCAN+rVV10, so these values, which leave it out, may be far off.", "The remaining notes are on the crystal's structure and ground state.", "Another structure of this formula, one from our own calculations in space group Cc, lies 6 meV per atom below the crystal."]}, "run_times": {"this_property": ["r²SCAN+rVV10 finite-difference Γ-point phonons with their ground state (12 atoms, 5×5×5 k-mesh): 5.6 min on 16 vCPUs (Intel Xeon).", "r²SCAN DFPT permittivity and Born charges with their ground state (12 atoms, 5×5×5 k-mesh, 539-point k-mesh for the density and further k-points of its own for the field's response): 2.7 min on 16 vCPUs (Intel Xeon).", "Together these used 2.2 vCPU-hours."]}}